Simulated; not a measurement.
{"formula": "CuAlTe2", "space_group": "Pm", "property": "Seebeck coefficient against doping and temperature", "of": {"carriers": "holes"}, "method": {"name": "Boltzmann equation at a constant relaxation time, on r²SCAN's bands with spin–orbit coupling and without rVV10", "program": "The DFT code and BoltzTraP2 26.3.1", "known_error": "In our tests on 18 doped crystals with gaps under 1 eV in r²SCAN, it missed 76 measured coefficients by 24 μV/K in the median, and nine in ten by under 100."}, "notes": ["BoltzTraP2 interpolated the bands from 624 k-points that symmetry leaves distinct, and misses further points near the edges by about 1 meV.", "Each mass is that of one parabolic band with as many holes and the same conductivity or Seebeck coefficient. Those are of the holes alone, and count the undoped crystal's own among them.", "The values without an axis are for grains of all orientations side by side. In so low a symmetry the axes are the conductivity's principal ones, which are found anew at each doping and temperature.", "While one sign of carrier conducts, the coefficient depends on how the relaxation time changes with energy, and not on its length. The second set of values has scattering in proportion to the density of states, which in doped crystals missed measurements by more, nearly always falling short, and sometimes had the wrong sign.", "Doping only moves the Fermi level in the static crystal's bands, which is crude at 10²¹ per cm³. Phonon drag and polarons are left out, and whether the crystal can be so doped or so heated isn't calculated.", "The remaining notes are on the crystal's structure and ground state.", "r²SCAN+rVV10 puts Cu's and Ag's filled d levels too high, so such a compound's gap is typically 0.6 to 1.1 eV too narrow, and can close.", "With spin–orbit coupling a gap in r²SCAN+rVV10 is usually too narrow, so it needn't be nearer the real one than the gap without."], "caution": "Some of these results are doubtful; see the notes after them.", "values": {"net_doping_per_cm3": [1e+18, 1e+19, 1e+20, 1e+21], "seebeck_coefficient_microvolt_per_K": {"300 K": [406, 220, 94, 45], "600 K": [538, 344, 182, 87], "900 K": [558, 432, 252, 124]}, "seebeck_coefficient_with_scattering_by_density_of_states_microvolt_per_K": {"300 K": [331, 147, 30, 12], "600 K": [437, 243, 83, 21], "900 K": [461, 313, 137, 39]}, "seebeck_coefficient_by_axis_microvolt_per_K": {"best conducting": {"300 K": [408, 221, 90, 40], "600 K": [530, 336, 169, 80], "900 K": [570, 418, 238, 117]}, "second": {"300 K": [394, 210, 97, 57], "600 K": [560, 369, 220, 109], "900 K": [566, 478, 300, 152]}, "third": {"300 K": [410, 224, 108, 34], "600 K": [538, 344, 177, 60], "900 K": [510, 415, 232, 80]}}, "conductivity_over_relaxation_time_1e18_per_ohm_m_s": {"300 K": [0.061, 0.59, 4.8, 36], "600 K": [0.05, 0.49, 4.4, 34], "900 K": [0.046, 0.42, 4.0, 33]}, "conductivity_over_relaxation_time_by_axis_1e18_per_ohm_m_s": {"best conducting": {"300 K": [0.11, 1.1, 9.0, 53], "600 K": [0.092, 0.9, 7.9, 52], "900 K": [0.079, 0.74, 6.8, 50]}, "second": {"300 K": [0.037, 0.34, 2.7, 36], "600 K": [0.03, 0.3, 2.9, 35], "900 K": [0.034, 0.31, 3.1, 35]}, "third": {"300 K": [0.032, 0.31, 2.6, 18], "600 K": [0.027, 0.27, 2.4, 16], "900 K": [0.025, 0.22, 2.1, 14]}}, "undoped_seebeck_coefficient_microvolt_per_K": {"600 K": -92, "900 K": -112}, "undoped_seebeck_coefficient_with_scattering_by_density_of_states_microvolt_per_K": {"600 K": 111, "900 K": -26}, "undoped_seebeck_coefficient_by_axis_microvolt_per_K": {"best conducting": {"600 K": 209, "900 K": 68}, "second": {"600 K": -466, "900 K": -318}, "third": {"600 K": -182, "900 K": -167}}, "undoped_conductivity_over_relaxation_time_1e18_per_ohm_m_s": {"600 K": 0.00043, "900 K": 0.019}, "undoped_conductivity_over_relaxation_time_by_axis_1e18_per_ohm_m_s": {"best conducting": {"600 K": 0.00059, "900 K": 0.026}, "second": {"600 K": 0.00041, "900 K": 0.019}, "third": {"600 K": 0.00027, "900 K": 0.012}}, "undoped_carriers_of_each_sign_per_cm3": {"600 K": 3900000000000000.0, "900 K": 1.9e+17}, "fermi_level_below_the_valence_band_top_eV": {"300 K": [-0.05, 0.01, 0.12, 0.35], "600 K": [-0.18, -0.06, 0.09, 0.34], "900 K": [-0.34, -0.16, 0.04, 0.31]}, "conductivity_mass_in_electron_masses": {"300 K": [0.46, 0.48, 0.59, 0.79], "600 K": [0.57, 0.58, 0.64, 0.82], "900 K": [0.66, 0.66, 0.7, 0.86]}, "seebeck_mass_in_electron_masses": {"300 K": [0.5, 0.53, 0.72, 1.5], "600 K": [0.7, 0.72, 0.88, 1.5], "900 K": [0.95, 0.96, 1.1, 1.6]}, "highest_power_factor_over_relaxation_time_1e10_W_per_m_K2_s": {"300 K": 7.2, "600 K": 26, "900 K": 51}, "doping_at_that_power_factor_per_cm3": {"300 K": 1e+21, "600 K": 1e+21, "900 K": 1e+21}, "seebeck_coefficient_at_that_power_factor_microvolt_per_K": {"300 K": 45, "600 K": 87, "900 K": 124}, "with_a_coefficient_of_at_least_100_microvolt_per_K": {"highest_power_factor_over_relaxation_time_1e10_W_per_m_K2_s": {"300 K": 4.1, "600 K": 24}, "doping_at_that_power_factor_per_cm3": {"300 K": 8e+19, "600 K": 7e+20}, "seebeck_coefficient_at_that_power_factor_microvolt_per_K": {"300 K": 101, "600 K": 101}}, "gap_of_these_bands_eV": 0.95}, "structure": {"cell": {"a": 4.091, "b": 4.085, "c": 6.309, "beta": 90.81}, "sites": [["Cu", "1a", 0, 0, 0], ["Al", "1b", 0.4561, 0.5, 0.9987], ["Te", "1a", 0.4845, 0, 0.7301], ["Te", "1b", 0.9565, 0.5, 0.2677]], "relaxed_in": "r²SCAN+rVV10", "starting_structure": "a calculated one from the Alexandria database"}, "ground_state": {"method": "r²SCAN+rVV10", "program": "dft", "energy_above_hull_meV_per_atom": 55, "magnetic_order": "none"}, "notes_on_the_results": {"notes": ["The undoped crystal's own electrons and holes change the coefficient by 10 μV/K or more up to 10¹⁸ per cm³ at 900 K, and the second set's often at heavier doping and lower temperature too. Those values hang on the gap, and on giving electrons and holes the same relaxation time. r²SCAN usually makes a gap too narrow. HSE06 gives these bands a gap of 1.30 eV.", "The bands have a gap of 0.95 eV, against a gap of 1.11 eV without spin–orbit coupling.", "Within 0.3 eV of their top, the valence bands have maxima at Γ (one valley) and at Γ (one valley, 0.28 eV lower).", "The undoped values hang on the gap, and the coefficient above all on the assumption that electrons and holes have the same relaxation time. At 600 K the two sets disagree even in its sign, so the bands alone don't settle it. At 600 K they hold only for a perfect crystal, since a real one's defects can outnumber so few carriers. At 300 K the gap is too wide for the sums to give them.", "The highest power factor is sought among the dopings of 10¹⁷ to 10²¹ per cm³ that give the coefficient the carriers' own sign, and leave the Fermi level within 0.5 eV of the gap. At 300, 600 and 900 K it is still rising at one of those limits. At 300 and 600 K its coefficient is under 100 μV/K in size, so the carriers' own conduction of heat would leave a poor thermoelectric.", "The remaining notes are on the crystal's structure and ground state.", "The crystal lies 55 meV per atom above another structure of this formula, a measured one (COD 1542203) in space group I-42d."]}, "run_times": {"this_property": ["r²SCAN single point, 2 runs (4 atoms): 8 s (90 k-points) and 15 s (360 k-points) on 4 vCPUs (AMD EPYC).", "r²SCAN single point with band energies, 2 runs (4 atoms, 90 k-points): 9 s (bands at 36 k-points) and 11 s (bands at 180 k-points) on 4 vCPUs (AMD EPYC).", "r²SCAN+SOC single point with band energies, 3 runs (4 atoms, 90 k-points): from 10 s (bands at 294 k-points) to 15 s (bands at 112 k-points) on 16 vCPUs, summing to 37 s.", "BoltzTraP2, band interpolation and Boltzmann transport (4 atoms, 12 bands, 624 irreducible k-points): 13 s on 4 vCPUs (AMD EPYC).", "BoltzTraP2, band interpolation and search for valleys (4 atoms, 12 bands, 624 irreducible k-points): 9 s on 4 vCPUs (AMD EPYC).", "Together these used 14 vCPU-minutes."]}}